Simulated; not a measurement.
{"material": "amorphous Ge₄₅Ga₁₆Se₃₉", "nominal_atomic_percent": {"Ga": 16.0, "Ge": 45.0, "Se": 39.0}, "how_its_cells_were_made": "A learned potential (a NEP) cooled 6 melts of about 100 atoms (starting temperature 1200 K) at 0.7 K/ps, under 0.3 GPa, and another, PET-MAD, annealed them. VASP, in r²SCAN+rVV10 without spin, then relaxed each glass's atoms and volume at 0 K. The melts were cooled under a load, which was chosen to bring six trial glasses near their measured densities. So fast a quench leaves more disorder than a real glass has, and the composition may really crystallise or unmix.", "cell": "Number 3 of 6. One cell's values scatter about the glass's.", "atoms_in_the_cell": {"Ga": 16, "Ge": 45, "Se": 39}, "structure": {"method": "A learned potential's quench, last relaxed in r²SCAN+rVV10 by our DFT code.", "cubic_cell_side_angstrom": 13.522, "positions_angstrom": {"Ga": [[7.11, 8.29, 3.16], [0.89, 11.19, 4.26], [6.05, 5.42, 8.69], [0.45, 9.49, 11.93], [11.09, 11.79, 5.18], [4.8, 7.27, 5.88], [1.67, 13.42, 10.55], [5.45, 0.85, 6.15], [4.72, 5.42, 2.38], [0.3, 13.19, 0.48], [3.59, 3.75, 4.89], [6.16, 11.72, 2.45], [11.99, 4.36, 4.24], [2.55, 2.64, 1.26], [11.8, 3.05, 8.68], [3.94, 11.63, 13.06]], "Ge": [[6.95, 10.08, 6.91], [0.7, 7.41, 13.22], [12.45, 7.18, 1.55], [8.99, 3.0, 9.86], [4.74, 1.92, 0.6], [6.2, 1.79, 2.59], [8.91, 7.8, 9.49], [12.82, 0.97, 3.29], [0.99, 5.63, 9.31], [7.94, 12.76, 1.04], [8.38, 0.52, 7.2], [10.27, 1.46, 3.8], [12.86, 7.07, 8.05], [10.07, 11.51, 0.85], [8.55, 11.95, 10.56], [11.26, 10.83, 2.89], [11.77, 5.94, 6.12], [3.45, 11.06, 7.16], [3.68, 2.71, 8.62], [4.07, 8.33, 9.93], [12.98, 9.37, 7.16], [4.89, 0.21, 12.32], [11.24, 5.25, 11.86], [10.03, 7.45, 5.21], [4.76, 9.07, 7.52], [4.56, 6.88, 12.36], [7.32, 12.1, 8.38], [0.24, 5.45, 11.73], [5.81, 3.52, 12.73], [7.93, 2.27, 12.02], [3.46, 5.27, 8.66], [7.24, 2.58, 6.43], [11.57, 8.52, 3.54], [8.42, 8.11, 7.04], [6.37, 8.76, 12.51], [8.57, 1.39, 2.02], [11.02, 6.48, 9.59], [11.16, 12.66, 10.8], [10.17, 9.61, 12.77], [1.66, 3.57, 12.68], [3.92, 0.55, 9.98], [7.31, 13.37, 12.24], [4.97, 12.86, 8.07], [1.23, 10.79, 8.15], [8.32, 9.56, 11.18]], "Se": [[1.62, 8.98, 9.78], [10.83, 10.42, 7.17], [0.16, 8.85, 4.88], [10.48, 7.44, 0.15], [3.77, 4.13, 11.45], [9.09, 13.16, 5.05], [1.92, 0.47, 2.04], [3.16, 1.85, 6.29], [5.9, 3.89, 3.92], [9.73, 3.57, 4.7], [9.09, 3.08, 0.43], [4.13, 10.7, 1.67], [12.26, 4.85, 1.89], [11.81, 10.07, 11.0], [0.58, 3.41, 8.34], [4.77, 7.63, 3.46], [11.41, 13.35, 13.49], [13.19, 12.98, 5.37], [2.96, 5.72, 6.21], [11.22, 2.88, 11.01], [2.48, 4.52, 2.84], [1.52, 11.67, 12.41], [0.08, 2.72, 4.76], [0.1, 12.72, 8.9], [6.2, 5.6, 0.47], [10.31, 4.83, 7.81], [10.32, 0.96, 8.57], [4.92, 10.42, 11.09], [5.08, 0.08, 3.83], [2.91, 7.57, 0.56], [0.02, 10.96, 2.01], [3.19, 11.13, 4.79], [6.93, 6.15, 6.53], [7.53, 9.4, 1.05], [0.55, 1.5, 11.97], [7.51, 6.07, 10.47], [7.3, 10.39, 4.37], [6.19, 2.94, 8.71], [8.65, 6.52, 3.48]]}}, "density": {"method": "The volume that VASP's r²SCAN+rVV10 gave after the learned potential's quench.", "known_error": "It was about 4% under the measured density in 32 chalcogenide glasses and films.", "g_per_cm3": 5.01}, "thermal_conductivity": {"method": "Calculated by the harmonic theory of Allen and Feldman, in r²SCAN+rVV10 without spin, by our plane-wave PAW DFT code. That relaxed the cell's atoms again at its volume, to 0.003 eV/Å, and found its force constants by perturbation theory, at 420 eV and Γ. They were interpolated to 4×4×4 wavevectors. The long-ranged forces of the Born charges are left out in this cell, where the filled and empty levels at that k-point, which may be a defect's, lie within 0.5 eV, and the levels there are smeared by 0.05 eV. A mode's diffusivity sums its couplings to the others by the heat flux, and we gave that sum's delta function a Gaussian's standard deviation of 0.51 meV, which is four spacings of the lower half of the modes. The modes have Bose–Einstein statistics, and the structure is frozen at every temperature. Anharmonicity, the long free paths of sound waves, any electrons' heat and a film's interfaces are left out.", "known_error": "It usually reads low, and it failed its check on changes. For about 35 chalcogenide glasses and films at room temperature, it gave a median of about 0.75 of the measured value, and 0.6 to 1.15 for eight in ten. Most bulk selenides read about 0.7, as did Ge₂Sb₂Te₅, the best-measured film, while one laboratory's films and two Te-rich glasses mostly read high. It followed the changes among bulk Ge–Ga–Se glasses, but among like tellurides it did worse than assuming none. Other temperatures are unchecked, and many such glasses soften or crystallise below 600 K.", "at_300_k_w_per_m_k": 0.275, "along_x_y_and_z_at_300_k_w_per_m_k": [0.264, 0.262, 0.298], "by_temperature_w_per_m_k": {"100 K": 0.232, "150 K": 0.256, "200 K": 0.266, "250 K": 0.272, "300 K": 0.275, "400 K": 0.278, "500 K": 0.279, "600 K": 0.28}}, "run_times": ["r²SCAN+rVV10 relaxation, perturbation theory and Allen–Feldman sums in our DFT code (100 atoms): 2,662 s on 16 vCPUs (AMD EPYC)."]}